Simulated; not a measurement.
{"formula": "Ca2YS3", "space_group": "Immm", "property": "electric field gradients and quadrupole couplings", "method": {"name": "r²SCAN", "program": "dft", "known_error": "In our tests on 74 crystals, 83 quadrupole couplings of various elements lay typically 10% from the measured ones, and within 25% four times in five, though small ones can be far off."}, "notes": ["The gradients are for atoms at rest. Vzz is the tensor's principal value of largest size. A coupling is the size of eQVzz/h, for the isotope's tabulated quadrupole moment Q (Stone, IAEA, INDC(NDS)-0833, 2021). A site's number counts its element's sites in the structure's order."], "caution": "Some of these results are doubtful; see the notes after them.", "structure": {"cell": {"a": 3.959, "b": 5.614, "c": 11.961}, "sites": [["Ca", "4i", 0, 0, 0.332], ["Y", "2a", 0, 0, 0], ["S", "2d", 0.5, 0, 0.5], ["S", "4j", 0.5, 0, 0.163]], "relaxed_in": "r²SCAN", "starting_structure": "a calculated one from the Alexandria database"}, "values": {"sites": {"Ca": {"Vzz_1e21_V_per_m2": -0.31, "asymmetry": 0.48, "isotope": "43Ca", "quadrupole_coupling_size_MHz": 0.309, "highest_NQR_line_MHz": 0.065}, "Y": {"Vzz_1e21_V_per_m2": 1.99, "asymmetry": 0.09}, "S1": {"Vzz_1e21_V_per_m2": 1.44, "asymmetry": 0.33, "Vzz_axis": "along b (towards a neighbouring Y)", "isotope": "33S", "quadrupole_coupling_size_MHz": 2.41, "highest_NQR_line_MHz": 1.23}, "S2": {"Vzz_1e21_V_per_m2": -0.67, "asymmetry": 0.36, "Vzz_axis": "along b (towards a neighbouring Ca)", "isotope": "33S", "quadrupole_coupling_size_MHz": 1.12, "highest_NQR_line_MHz": 0.57}}}, "ground_state": {"method": "r²SCAN", "program": "dft", "energy_above_hull_meV_per_atom": 21, "magnetic_order": "none"}, "notes_on_the_results": {"notes": ["By Löwdin's projections, S1's p orbital along the axis of Vzz holds 1.60 electrons, and the two across it 1.64 each on average; S2's p orbital along the axis of Vzz holds 1.64 electrons, and the two across it 1.62 each on average. These counts move charge from anions to cations, so they compare only between sites with like neighbours, and to about 0.03 electron. In our tests an imbalance of under 0.2 electron followed the gradient poorly.", "At Ca and Y, a coarser mesh of k-points may change the gradient by up to a quarter, or by 0.04 × 10²¹ V/m² where it is small.", "The remaining notes are on the crystal's structure and ground state.", "Another structure of this formula, one from OQMD in space group P-3m1, lies 9 meV per atom below the crystal."]}, "run_times": {"this_property": ["r²SCAN single point with electric field gradients, 2 runs (6 atoms): 4 s (1,536 k-points) and 6 s (3,000 k-points) on 16 vCPUs (AMD EPYC).", "r²SCAN single point (6 atoms, 648 k-points): 10 s on 4 vCPUs (AMD EPYC).", "Together these used 3.3 vCPU-minutes."]}}